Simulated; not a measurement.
{"material": "amorphous Nb₀.₆Ge₀.₄O₂.₃ on Si", "family": "amorphous insulators on silicon, germanium and other cubic channels", "design": {"channel": "Si", "host": "Nb", "guest": "Ge", "share": 0.4, "nitrogen": 0}, "what": "one cell of amorphous Nb₀.₆Ge₀.₄O₂.₃", "formula": "Nb18Ge12O69", "method": "Quenched from the melt with the learned potential PET-MAD, which also gave the vibrations, and relaxed with its cell in r²SCAN (our DFT code). The gap with vibrations is from one snapshot, so its difference from the gap at rest is noisy. A gap is at Γ. It passes over one filled level for every 20 anions, and up to as many empty ones that are spread over fewer than ten atoms. The number of empty levels that are passed over is 0 in r²SCAN, 0 in HSE06, and in dielectric-dependent PBE0 0 at rest and 1 in the snapshot. So those four gaps may not all end on the same level. With no empty level passed over in each, and the same filled ones, the gaps would be 3.79, 4.87, 6.02 and 5.65 eV. Our DFT code is version 0.2.0, and VASP is version 6.6.1, in our patched build r10. PET-MAD gives forces in two ways, as the gradient of its energy and by a quicker direct prediction, which needn't agree with it. This cell was quenched with the gradient, and the glasses in the method's own check against measurements with the direct forces. The optical permittivity is from r²SCAN in VASP.", "check_against_measurements": {"summary": "This method failed its check, against internal photoemission from one group on 12 channels and photoemission from seven groups on silicon. Between channels, a change in the insulator's conduction edge over the channel's valence edge was 0.68 eV off (root mean square), where 0.5 was allowed and predicting no change gives 0.70. A change of insulator was 0.69 eV off for electrons, against 0.64, and 0.87 for holes, against 0.92. Without silica, both were about twice as far off as predicting no change. Against internal photoemission, the conduction edges of insulators other than silica lay 0.5 eV too low on silicon, on average, and 0.5 eV too high on germanium. Barriers for holes were 0.7 eV too high on average, and Al₂O₃'s and HfO₂'s on silicon 0.9 to 2.3 eV too high. Nine of the alloy channels weren't compared, SiGe among them. The channel's gap, which the barrier for electrons subtracts, is unchecked, as are the density, the permittivity and the bonds.", "properties": {}}, "caveats": ["By our own rule, a cell is partly crystallised if its cations' strongest Bragg peak is over half a perfect crystal's. Glassy ones have 0.15 to 0.4 of it, and some lie between.", "The hybrid's gaps of these glasses can miss those of real films by about 2 eV either way. Silica's is 9.9 eV against a measured 8.9 (Afanas'ev and Stesmans, 2000)."], "quench_ps": 14.4, "partly_crystallised": false, "density_g_cm3": 3.678, "optical_permittivity_zz": 3.453, "gap_ev": {"r2scan": 3.79, "hse06": 4.873, "dielectric_dependent_pbe0": 6.019, "dielectric_dependent_pbe0_with_vibrations": 5.785}, "cations": {"Ge": {"anions_around": 4.167, "median_bond_angstrom": 1.75}, "Nb": {"anions_around": 5.0, "median_bond_angstrom": 1.914}}, "largest_force_left_ev_angstrom": 0.052, "structure_from_learned_potential": {"lattice_angstrom": [[11.825, 0.0, 0.0], [0.0, 11.825, 0.0], [0.0, 0.0, 11.825]], "sites_fractional": [["O", 0.0106, 0.4748, 0.6126], ["O", 0.2359, 0.6496, 0.282], ["O", 0.8206, 0.2845, 0.0568], ["Ge", 0.5408, 0.1871, 0.1116], ["Ge", 0.7806, 0.2294, 0.1875], ["O", 0.3906, 0.5102, 0.5426], ["Nb", 0.9368, 0.3158, 0.9483], ["Ge", 0.8183, 0.6425, 0.4694], ["O", 0.386, 0.2138, 0.3946], ["O", 0.3131, 0.2801, 0.5908], ["Nb", 0.4217, 0.9251, 0.6399], ["O", 0.6555, 0.2179, 0.7658], ["O", 0.3037, 0.0224, 0.7489], ["Ge", 0.9701, 0.8511, 0.4065], ["O", 0.9245, 0.7111, 0.3909], ["O", 0.2588, 0.2665, 0.1902], ["O", 0.6889, 0.9925, 0.4479], ["O", 0.0674, 0.372, 0.8462], ["O", 0.4954, 0.2896, 0.2058], ["O", 0.4643, 0.6341, 0.8761], ["Nb", 0.5596, 0.7787, 0.3865], ["Nb", 0.0836, 0.4901, 0.7498], ["O", 0.8195, 0.1308, 0.6266], ["O", 0.9143, 0.8027, 0.8018], ["O", 0.8467, 0.6622, 0.6155], ["O", 0.0461, 0.6257, 0.8216], ["O", 0.5663, 0.2742, 0.9948], ["O", 0.2989, 0.8512, 0.1871], ["Nb", 0.3657, 0.7587, 0.9092], ["O", 0.2838, 0.7009, 0.0313], ["Nb", 0.7757, 0.9904, 0.5649], ["O", 0.2343, 0.4975, 0.7181], ["Ge", 0.6018, 0.5844, 0.8944], ["O", 0.2415, 0.1642, 0.9701], ["Ge", 0.9882, 0.8422, 0.048], ["Nb", 0.4698, 0.2157, 0.5322], ["Nb", 0.3605, 0.4095, 0.6579], ["O", 0.3625, 0.4477, 0.3163], ["O", 0.8624, 0.7605, 0.0496], ["Nb", 0.2965, 0.5658, 0.4071], ["O", 0.6506, 0.5979, 0.0337], ["O", 0.464, 0.1483, 0.8518], ["Nb", 0.4346, 0.906, 0.1367], ["Nb", 0.1457, 0.2108, 0.0891], ["Ge", 0.3699, 0.3068, 0.2794], ["Nb", 0.0142, 0.4319, 0.4469], ["O", 0.4528, 0.8485, 0.7697], ["O", 0.0807, 0.8443, 0.933], ["O", 0.6206, 0.4476, 0.8469], ["O", 0.5099, 0.8505, 0.5253], ["O", 0.0982, 0.611, 0.107], ["O", 0.8477, 0.5003, 0.4397], ["O", 0.4964, 0.8024, 0.0439], ["O", 0.0804, 0.8172, 0.1624], ["O", 0.0813, 0.8079, 0.6612], ["O", 0.9056, 0.9075, 0.5282], ["Nb", 0.3406, 0.0655, 0.8893], ["Ge", 0.0857, 0.7685, 0.8052], ["O", 0.0177, 0.1832, 0.9849], ["O", 0.4018, 0.3774, 0.8186], ["Nb", 0.5413, 0.3034, 0.8406], ["O", 0.6092, 0.2417, 0.4631], ["O", 0.2356, 0.6706, 0.5204], ["O", 0.7658, 0.361, 0.596], ["O", 0.288, 0.8954, 0.567], ["O", 0.3427, 0.9214, 0.9626], ["O", 0.8946, 0.1557, 0.2428], ["O", 0.7529, 0.3332, 0.2869], ["O", 0.4518, 0.0698, 0.0898], ["O", 0.9905, 0.2897, 0.4557], ["O", 0.5153, 0.892, 0.2744], ["O", 0.7152, 0.8877, 0.6769], ["O", 0.106, 0.0889, 0.1843], ["O", 0.6146, 0.481, 0.4305], ["O", 0.6744, 0.7366, 0.2437], ["O", 0.4815, 0.0741, 0.5999], ["O", 0.9254, 0.9355, 0.2976], ["Ge", 0.9668, 0.0367, 0.1995], ["Nb", 0.7919, 0.7568, 0.7284], ["O", 0.8649, 0.2902, 0.8092], ["O", 0.0683, 0.3557, 0.0876], ["O", 0.0149, 0.4557, 0.2843], ["O", 0.1139, 0.8545, 0.4276], ["Nb", 0.7525, 0.6737, 0.129], ["O", 0.931, 0.9768, 0.0698], ["Nb", 0.996, 0.502, 0.1344], ["Ge", 0.1778, 0.7997, 0.5496], ["O", 0.6943, 0.6747, 0.82], ["Ge", 0.2027, 0.7272, 0.1581], ["O", 0.4517, 0.6765, 0.3762], ["O", 0.9206, 0.4737, 0.9912], ["O", 0.511, 0.3284, 0.6444], ["O", 0.1753, 0.4675, 0.443], ["Ge", 0.778, 0.2559, 0.6951], ["O", 0.6896, 0.7118, 0.4629], ["O", 0.2425, 0.7537, 0.8119], ["O", 0.8493, 0.5694, 0.1886], ["Nb", 0.7106, 0.3738, 0.4394], ["O", 0.6689, 0.1352, 0.1635]]}, "structure_after_r2scan": {"lattice_angstrom": [[11.924, -0.03, 0.057], [-0.03, 11.926, 0.125], [0.057, 0.125, 11.584]], "sites_fractional": [["O", 0.0078, 0.4849, 0.6182], ["O", 0.2374, 0.6486, 0.2811], ["O", 0.818, 0.2789, 0.0491], ["Ge", 0.5366, 0.1849, 0.1155], ["Ge", 0.7769, 0.2248, 0.1836], ["O", 0.3949, 0.5048, 0.5405], ["Nb", 0.9395, 0.3123, 0.9446], ["Ge", 0.8163, 0.64, 0.4701], ["O", 0.3773, 0.2173, 0.4031], ["O", 0.313, 0.279, 0.6047], ["Nb", 0.421, 0.9269, 0.6356], ["O", 0.6626, 0.2234, 0.7768], ["O", 0.3054, 0.0263, 0.7485], ["Ge", 0.9716, 0.8473, 0.4076], ["O", 0.9228, 0.7102, 0.3906], ["O", 0.2557, 0.2642, 0.1926], ["O", 0.6902, 0.9803, 0.4422], ["O", 0.0737, 0.3704, 0.8473], ["O", 0.4908, 0.2844, 0.2112], ["O", 0.4654, 0.6382, 0.8757], ["Nb", 0.5627, 0.7772, 0.385], ["Nb", 0.0853, 0.4943, 0.7543], ["O", 0.8102, 0.1302, 0.618], ["O", 0.9187, 0.798, 0.8007], ["O", 0.845, 0.6589, 0.6181], ["O", 0.0546, 0.6262, 0.833], ["O", 0.564, 0.2757, 0.9987], ["O", 0.297, 0.8492, 0.1874], ["Nb", 0.3675, 0.7624, 0.9068], ["O", 0.2808, 0.7027, 0.0287], ["Nb", 0.7761, 0.9869, 0.5609], ["O", 0.2337, 0.501, 0.7149], ["Ge", 0.6007, 0.5869, 0.897], ["O", 0.2394, 0.1655, 0.9687], ["Ge", 0.9883, 0.8424, 0.0452], ["Nb", 0.4665, 0.2177, 0.5381], ["Nb", 0.3597, 0.4103, 0.6646], ["O", 0.3578, 0.447, 0.3132], ["O", 0.8634, 0.7608, 0.0458], ["Nb", 0.3007, 0.5667, 0.4076], ["O", 0.6471, 0.5981, 0.0392], ["O", 0.4604, 0.1579, 0.8489], ["Nb", 0.4318, 0.9046, 0.135], ["Nb", 0.1437, 0.2107, 0.0899], ["Ge", 0.3645, 0.3069, 0.2816], ["Nb", 0.0148, 0.4361, 0.4521], ["O", 0.4537, 0.8531, 0.77], ["O", 0.0824, 0.8495, 0.9289], ["O", 0.6205, 0.4527, 0.8485], ["O", 0.5058, 0.8485, 0.5234], ["O", 0.0969, 0.6089, 0.1072], ["O", 0.8464, 0.5001, 0.4394], ["O", 0.4926, 0.8016, 0.0416], ["O", 0.0776, 0.8134, 0.1622], ["O", 0.0834, 0.7978, 0.6549], ["O", 0.9068, 0.9042, 0.531], ["Nb", 0.3408, 0.0695, 0.8897], ["Ge", 0.0899, 0.768, 0.8044], ["O", 0.0172, 0.18, 0.9864], ["O", 0.4039, 0.3872, 0.8253], ["Nb", 0.5428, 0.3079, 0.8412], ["O", 0.6008, 0.2482, 0.4612], ["O", 0.2548, 0.678, 0.5207], ["O", 0.7602, 0.3599, 0.5936], ["O", 0.285, 0.9041, 0.5642], ["O", 0.3436, 0.9233, 0.9626], ["O", 0.8896, 0.1516, 0.2403], ["O", 0.7523, 0.3293, 0.2821], ["O", 0.4488, 0.0696, 0.0884], ["O", 0.9981, 0.295, 0.4716], ["O", 0.5171, 0.8903, 0.2707], ["O", 0.7167, 0.888, 0.6791], ["O", 0.1025, 0.0883, 0.1879], ["O", 0.6164, 0.4842, 0.4203], ["O", 0.6798, 0.7378, 0.2445], ["O", 0.4857, 0.073, 0.6001], ["O", 0.9246, 0.9343, 0.299], ["Ge", 0.9641, 0.0358, 0.1971], ["Nb", 0.7949, 0.7573, 0.7288], ["O", 0.8767, 0.2856, 0.7989], ["O", 0.0659, 0.3526, 0.0879], ["O", 0.0125, 0.4498, 0.2849], ["O", 0.1152, 0.8475, 0.421], ["Nb", 0.7544, 0.6731, 0.1276], ["O", 0.9317, 0.9757, 0.0659], ["Nb", 0.995, 0.4997, 0.1323], ["Ge", 0.1846, 0.8, 0.5452], ["O", 0.696, 0.6785, 0.8252], ["Ge", 0.2002, 0.7273, 0.1569], ["O", 0.4572, 0.6746, 0.3725], ["O", 0.9212, 0.4693, 0.9867], ["O", 0.5107, 0.3269, 0.6516], ["O", 0.1738, 0.4775, 0.4487], ["Ge", 0.7799, 0.2532, 0.6926], ["O", 0.6878, 0.7067, 0.4666], ["O", 0.245, 0.7591, 0.8071], ["O", 0.8499, 0.5676, 0.1865], ["Nb", 0.7081, 0.3758, 0.4341], ["O", 0.6641, 0.1326, 0.1657]]}, "run_times": ["r²SCAN and HSE06 on the channel's crystal in our DFT code (8 atoms): 26 s on 16 vCPUs (Intel Xeon).", "melt and quench of the insulator on the channel with PET-MAD, 10 runs (213 atoms): 1,018 to 1,329 s each on 16 vCPUs (AMD EPYC).", "r²SCAN relaxation of the stack in our DFT code, 10 runs (213 atoms): 157 to 333 s each on 16 vCPUs (AMD EPYC, Intel Xeon).", "melt, quench and vibrations of the glass with PET-MAD, on its energy's gradient, 6 runs (99 atoms): 3,413 to 4,189 s each on 4 vCPUs (AMD EPYC).", "r²SCAN relaxation of the glass in our DFT code, 6 runs (99 atoms): 211 to 342 s each on 16 vCPUs (AMD EPYC, Intel Xeon).", "levels of the glass in our DFT code, once with HSE06 and twice with dielectric-dependent PBE0, 6 runs (99 atoms): 246 to 1,143 s each on 16 vCPUs (AMD EPYC, Intel Xeon)."]}